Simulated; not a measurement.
{"formula": "Ba3PdPt", "space_group": "C2/m", "property": "orbital make-up of the electronic states", "method": {"name": "r²SCAN, with Löwdin's projections of the states", "program": "our DFT code", "known_error": "In our tests on 61 crystals, our DFT code and VASP agreed within 0.05 eV on a centre and 1 point on a share nine times in ten, but another choice of orbitals often changes a share by 10 to 60% of itself, and typically moves a centre by 0.1 eV, or by 0.3 for an early metal's d and 0.7 for a metal's p."}, "notes": ["Our DFT code projects the states on free atoms' orbitals, made orthogonal by Löwdin's method, and our own script averages over energy, so counts and shares are approximate.", "A shell's centre is the mean energy of the middle 80% of its filled states, over all its element's atoms, and its marks are the means around their 10% and 90% points. Its count includes its share of the bonds, so a formally empty shell has one too.", "Energies are from the Fermi level, and states are counted down to −12 eV, or −17 for Ba 5p. A shell may have gaps between its marks, so its centre is a mean and needn't be a level. Weight in a distant band can pull a mark far out, and the centre too.", "Densities of states are of both spins, and are converged to about 5%, except beside narrow peaks and in dips. Those at the Fermi level are averaged over about 0.1 eV, so beside a steep edge they take in its tail.", "The rest of the states lies in shells that aren't named, such as most elements' outer s, or in no orbital, as between the atoms. Most metals' empty p shells aren't projected on, so their neighbours' counts and shares take in part of that weight.", "The empty d shell of Ba is projected on for the shares, and not for the counts.", "The d shell of Ba is wide enough to take in part of the neighbours' states, so its weight at the Fermi level can be too high.", "These states are calculated without spin–orbit coupling, which would split Ba 5p and Pt 5d."], "values": {"filled_shells": {"Ba 5p": {"electrons_per_atom": 6.0, "centre_eV": -14.04, "lower_mark_eV": -14.3, "upper_mark_eV": -13.8}, "Pd 4d": {"electrons_per_atom": 9.7, "centre_eV": -2.43, "lower_mark_eV": -3.1, "upper_mark_eV": -1.9}, "Pt 5d": {"electrons_per_atom": 9.5, "centre_eV": -2.87, "lower_mark_eV": -3.2, "upper_mark_eV": -2.6}}, "states_at_the_fermi_level_per_eV_per_atom": 0.48, "mean_states_per_eV_per_atom_in_ranges_from_the_fermi_level": {"−1.5 to 0 eV": 0.4, "−0.3 to 0 eV": 0.52, "0 to 0.3 eV": 0.52, "0 to 1.5 eV": 0.86}, "shares_at_the_fermi_level_percent": {"Ba 5d": 61, "Pd 4d": 4, "Pt 5d": 1, "the rest": 34}, "states_at_the_fermi_level_per_eV_per_atom_of_its_element": {"Ba 5d": 0.49, "Pd 4d": 0.1, "Pt 5d": 0.031}}, "structure": {"cell": {"a": 15.154, "b": 4.461, "c": 11.74, "beta": 102.19}, "sites": [["Ba", "4i", 0.114, 0, 0.2378], ["Ba", "4i", 0.1285, 0, 0.5887], ["Ba", "4i", 0.361, 0, 0.0983], ["Pd", "4i", 0.4843, 0, 0.6134], ["Pt", "4i", 0.2603, 0, 0.8324]], "relaxed_in": "r²SCAN", "starting_structure": "a calculated one from the Alexandria database"}, "ground_state": {"method": "r²SCAN", "program": "our DFT code", "energy_above_hull_meV_per_atom": 42, "magnetic_order": "none"}, "notes_on_the_results": {"notes": ["Within 1.5 eV of the Fermi level the density of states, per eV and atom and averaged over about 0.1 eV, is highest (1.42) at +1.25 eV. Within 1.5 eV of the Fermi level it is lowest (0.045) at −1.45 eV."]}, "run_times": {"this_property": ["Our DFT code, r²SCAN single point with density of states, 2 runs (10 atoms, 192 k-points, 1,350-point k-mesh for the density of states): 77 to 81 s each on 16 vCPUs (AMD EPYC).", "Of these, the runs added for the analysis of the shells (methods run: r²SCAN) used 21 vCPU-minutes.", "Of these, the runs added for the analysis of the Fermi level (methods run: r²SCAN) used 22 vCPU-minutes.", "A calculation may also rest on runs that weren't added for it."]}}